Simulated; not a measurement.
{"material": "amorphous SiO₂/largely crystalline HfO₂ with an oxide layer of 75% Sc and 25% Y", "family": "dipole layers between amorphous silica and largely crystalline hafnia", "design": {"dopant": "Y", "codopant": "Sc", "share": 75}, "added_cations_1e14_per_cm2": {"Sc": 5.44, "Y": 1.81}, "method": "Learned potentials made this structure. NEP89 quenched the two films, and PET-MAD relaxed them, and then, with every mass set to 25 u, melted the middle of the stack at 5000 K, held it at 3200 K for 4.5 ps, cooled it to 1400 K in 9 ps and then to 100 K, and relaxed it. r²SCAN at 500 eV (PAW, Γ point, dipole correction) then relaxed it for up to 12 steps, towards 0.12 eV/Å. Atoms tagged 0 stayed where the potentials put them, and those tagged 2 moved as one body. The undoped stacks' and crystalline oxides' values were calculated beforehand in the DFT code, with the same PAW files. A threshold shift is the vacuum step of a blank, which is the same stack with a layer of HfO₂, less this stack's.", "check_against_measurements": "This method missed its check: for six elements, differences between mean shifts were 0.32 V off, where 0.25 was allowed and predicting no change gives 0.44. That supports a large change's direction, and not its size. The other quantities are unchecked. Measured with Sc alone, in other stacks: −0.05 V for a whole film of its oxide, with fixed charge taken out (Adachi et al., ECS Transactions 11(4), 157, 2007). Measured with Y alone, in other stacks: −0.14 V for 0.1 nm of its oxide, and −0.22 V for 0.7 nm (Zheng et al., IEEE Transactions on Electron Devices, 2022).", "limits": "There is no silicon channel, gate metal or fixed charge, and the layer was put at the interface by hand. The potentials have no explicit long-range electrostatics. PET-MAD's energies favour large dipoles more than r²SCAN's do, so it probably exaggerates differences between layers. The slab's free faces can set its gap. The melt's height is fixed by an assumed volume for each oxide, which the added thickness mostly repeats.", "note": "This is one small glass. Its step scatters from glass to glass by 0.6 to 1.2 V, depending on the layer, so only the mean of many is a prediction. A state's shares are as the DFT code divides it among the atoms, and another division would give other shares.", "zero_of_the_shifts": "The blank only adds HfO₂ to HfO₂, which should shift nothing, yet its vacuum step lies 0.26 ± 0.05 V from that of the stack with no layer, for an unknown cause. So the zero of these shifts is unsure by about that much, and those from the blank were mostly more negative than the measured ones. This layer's mean shift is negative from the blank and positive from the stack with no layer, so the calculation doesn't show which way it moves a threshold.", "threshold_shift_of_all_cells_V": {"mean": -0.136, "standard_error": 0.066, "cells": 128, "mean_from_the_stack_with_no_layer": 0.129}, "r2SCAN": {"vacuum_step_hafnia_less_silica_eV": 0.065, "slab_gap_eV": 3.42, "highest_filled_state_shares": {"Si": 0.0, "O": 0.95, "Hf": 0.05, "Sc": 0.0, "Y": 0.0}, "lowest_empty_state_shares": {"Si": 0.01, "O": 0.26, "Hf": 0.09, "Sc": 0.64, "Y": 0.01}, "threshold_shift_V": -1.538, "largest_force_left_eV_per_angstrom": 0.104, "dopants": {"Sc": {"effective_coordination_number": 4.73, "oxygen_bond_angstrom": 2.06, "share_of_its_oxygens_on_Si": 0.45, "share_of_its_oxygens_on_Hf": 0.55}, "Y": {"effective_coordination_number": 5.62, "oxygen_bond_angstrom": 2.27, "share_of_its_oxygens_on_Si": 0.17, "share_of_its_oxygens_on_Hf": 0.75}}, "Si_O_Si_bridges": 44, "oxygens_on_one_Si": 8, "O_O_bonds": 0}, "structure_from_the_learned_potentials": {"cell_angstrom": [10.5, 10.5, 29.0], "elements": "Si Si O O O O O Si O O Si O O O Si O O O Si O O Si Si O O O O Si O O O O Si O Si O Si O Si O O O O O Si O Si Si Si O O Si Si O O O O O O Si O O O O O Si O Si Si O Si O O O O Hf O Hf Hf Hf O O O O O O Hf Hf Hf O O O Hf Hf Hf O O O O O Hf O O O O Hf Hf O O Hf O Hf O O O Hf Hf O O O Hf Hf O O Hf O Hf Hf O Hf O Hf O O O O O O O O O O O O O O Sc Sc O Y Sc Y O O O O Sc O Sc O Sc O O O", "tags": "00011101010000001100100100011011000111101101111110000000010110110001011022212212211211211212211211212222111122221212121212111122212211111111222211111111111111111111", "positions_angstrom": [[7.484, 8.54, 6.246], [7.099, 0.85, 6.234], [1.597, 6.34, 5.903], [5.551, 0.163, 12.141], [8.076, 4.604, 11.95], [7.405, 8.324, 10.63], [4.735, 9.194, 8.912], [10.11, 10.051, 12.046], [6.748, 2.186, 5.368], [8.54, 10.27, 11.614], [2.865, 2.581, 6.371], [6.34, 3.605, 7.478], [8.898, 7.745, 6.292], [1.711, 3.65, 5.934], [1.023, 4.974, 6.545], [5.766, 0.5, 7.134], [3.813, 3.93, 10.31], [5.543, 7.716, 13.323], [5.43, 6.338, 6.009], [4.28, 2.982, 5.731], [6.548, 2.534, 11.125], [6.027, 9.98, 8.384], [9.657, 0.68, 8.064], [9.954, 2.915, 11.403], [5.428, 6.012, 7.624], [2.886, 7.628, 7.86], [1.308, 4.886, 8.147], [4.022, 3.933, 11.918], [1.494, 6.544, 10.377], [9.919, 5.189, 6.353], [6.822, 0.178, 9.624], [9.082, 5.108, 16.349], [6.574, 5.019, 8.261], [10.076, 2.051, 8.859], [5.82, 3.424, 5.937], [1.81, 2.465, 10.225], [5.32, 1.47, 11.245], [0.452, 0.614, 11.187], [1.65, 7.906, 11.261], [6.456, 7.503, 5.58], [4.27, 2.342, 12.319], [9.912, 5.074, 10.06], [7.07, 8.876, 7.794], [3.097, 4.727, 12.918], [6.725, 4.147, 11.249], [6.511, 4.839, 9.833], [9.657, 4.506, 11.556], [9.254, 9.289, 14.803], [8.06, 9.692, 10.127], [3.097, 2.569, 7.97], [2.08, 8.963, 5.774], [1.762, 10.338, 6.605], [2.645, 7.499, 6.256], [8.332, 1.097, 7.254], [2.472, 10.2, 8.048], [7.482, 9.965, 5.434], [10.321, 6.966, 8.304], [2.551, 8.841, 10.277], [4.007, 6.961, 5.566], [0.567, 5.868, 9.248], [8.406, 2.585, 16.22], [2.395, 1.121, 5.85], [9.31, 9.971, 9.118], [4.345, 1.416, 9.94], [0.201, 0.15, 6.934], [9.241, 6.435, 7.183], [7.943, 5.784, 7.874], [0.283, 2.009, 10.373], [3.154, 8.936, 8.782], [0.188, 8.605, 11.585], [3.252, 2.58, 9.543], [5.884, 4.93, 5.282], [5.569, 4.184, 21.702], [5.571, 7.684, 21.695], [8.096, 0.69, 21.896], [2.467, 7.936, 19.155], [8.093, 7.688, 21.893], [4.312, 0.684, 23.279], [0.536, 0.694, 19.588], [9.562, 4.186, 23.291], [2.842, 7.681, 21.886], [6.502, 5.918, 15.065], [9.242, 0.275, 19.116], [0.322, 0.697, 21.698], [6.463, 8.141, 17.454], [6.057, 4.189, 17.577], [4.314, 4.182, 23.285], [4.201, 3.111, 16.864], [10.267, 3.04, 16.76], [5.602, 2.436, 23.659], [4.188, 8.993, 19.575], [0.318, 4.184, 21.708], [9.562, 7.687, 23.28], [3.088, 6.089, 16.664], [7.196, 4.3, 15.997], [3.163, 2.43, 23.714], [1.493, 9.521, 19.999], [2.487, 4.199, 17.317], [0.354, 9.438, 23.642], [1.6, 2.356, 20.072], [1.73, 9.434, 22.175], [0.32, 7.683, 21.698], [2.846, 0.687, 21.889], [3.163, 9.432, 23.7], [1.399, 6.677, 17.79], [8.079, 9.505, 18.175], [5.788, 4.106, 19.618], [0.094, 4.047, 18.412], [8.412, 5.942, 23.713], [9.566, 0.688, 23.283], [5.573, 0.694, 21.7], [1.726, 2.434, 22.188], [4.08, 6.711, 18.337], [5.602, 9.435, 23.647], [2.642, 10.076, 14.793], [6.978, 5.936, 22.184], [1.873, 4.206, 19.28], [8.094, 4.187, 21.905], [2.034, 6.02, 20.1], [3.164, 5.937, 23.711], [5.695, 7.673, 19.301], [6.981, 9.438, 22.183], [3.21, 1.983, 15.532], [3.983, 3.557, 19.13], [2.432, 0.392, 16.699], [6.608, 2.404, 20.034], [4.311, 7.681, 23.274], [1.726, 5.931, 22.187], [8.415, 9.437, 23.711], [10.236, 6.735, 16.718], [0.352, 5.939, 23.659], [6.978, 2.438, 22.19], [3.87, 1.192, 17.836], [4.1, 4.753, 15.529], [6.88, 9.298, 19.883], [5.837, 10.151, 15.048], [6.573, 5.952, 19.972], [2.353, 9.051, 17.405], [9.242, 7.901, 17.868], [0.652, 3.301, 15.091], [8.414, 2.436, 23.718], [5.602, 5.935, 23.651], [0.354, 2.434, 23.662], [2.842, 4.183, 21.902], [0.011, 5.186, 12.696], [7.948, 8.585, 14.136], [4.81, 5.953, 13.962], [2.095, 8.186, 14.571], [5.882, 2.635, 15.447], [4.314, 0.822, 14.093], [6.747, 8.912, 12.452], [5.285, 0.557, 19.463], [10.055, 10.197, 13.667], [8.674, 10.128, 16.079], [5.485, 4.672, 12.216], [2.326, 7.692, 12.7], [6.1, 8.148, 15.383], [10.415, 8.238, 15.274], [7.071, 1.025, 15.989], [0.797, 1.302, 17.49], [1.348, 4.705, 13.999], [1.488, 6.245, 15.281], [3.939, 7.406, 15.316], [6.692, 0.5, 17.768]]}, "structure_after_r2SCAN": {"cell_angstrom": [10.5, 10.5, 29.0], "elements": "Si Si O O O O O Si O O Si O O O Si O O O Si O O Si Si O O O O Si O O O O Si O Si O Si O Si O O O O O Si O Si Si Si O O Si Si O O O O O O Si O O O O O Si O Si Si O Si O O O O Hf O Hf Hf Hf O O O O O O Hf Hf Hf O O O Hf Hf Hf O O O O O Hf O O O O Hf Hf O O Hf O Hf O O O Hf Hf O O O Hf Hf O O Hf O Hf Hf O Hf O Hf O O O O O O O O O O O O O O Sc Sc O Y Sc Y O O O O Sc O Sc O Sc O O O", "tags": "00011101010000001100100100011011000111101101111110000000010110110001011022212212211211211212211211212222111122221212121212111122212211111111222211111111111111111111", "positions_angstrom": [[7.484, 8.54, 6.246], [7.099, 0.85, 6.234], [1.597, 6.34, 5.903], [5.628, 0.116, 12.054], [8.123, 4.525, 11.932], [7.432, 8.345, 10.643], [4.735, 9.194, 8.912], [10.175, 9.984, 12.014], [6.748, 2.186, 5.368], [8.603, 10.282, 11.624], [2.865, 2.581, 6.371], [6.34, 3.605, 7.478], [8.898, 7.745, 6.292], [1.711, 3.65, 5.934], [1.023, 4.974, 6.545], [5.766, 0.5, 7.134], [3.86, 3.893, 10.278], [5.681, 7.606, 13.229], [5.43, 6.338, 6.009], [4.28, 2.982, 5.731], [6.619, 2.485, 11.024], [6.027, 9.98, 8.384], [9.657, 0.68, 8.064], [10.057, 2.917, 11.414], [5.428, 6.012, 7.624], [2.886, 7.628, 7.86], [1.308, 4.886, 8.147], [4.092, 3.86, 11.884], [1.527, 6.5, 10.355], [9.919, 5.189, 6.353], [6.836, 0.186, 9.613], [9.178, 4.948, 16.103], [6.574, 5.019, 8.261], [10.076, 2.051, 8.859], [5.82, 3.424, 5.937], [1.857, 2.41, 10.215], [5.399, 1.407, 11.153], [0.493, 0.584, 11.175], [1.67, 7.859, 11.246], [6.456, 7.503, 5.58], [4.349, 2.272, 12.246], [9.908, 5.05, 10.024], [7.07, 8.876, 7.794], [3.177, 4.67, 12.872], [6.786, 4.088, 11.206], [6.536, 4.846, 9.829], [9.701, 4.498, 11.533], [9.456, 9.05, 14.762], [8.078, 9.705, 10.148], [3.097, 2.569, 7.97], [2.08, 8.963, 5.774], [1.762, 10.338, 6.605], [2.645, 7.499, 6.256], [8.332, 1.097, 7.254], [2.472, 10.2, 8.048], [7.482, 9.965, 5.434], [10.321, 6.966, 8.304], [2.576, 8.81, 10.277], [4.007, 6.961, 5.566], [0.566, 5.86, 9.243], [8.584, 2.455, 16.03], [2.395, 1.121, 5.85], [9.309, 9.975, 9.11], [4.394, 1.375, 9.868], [0.201, 0.15, 6.934], [9.241, 6.435, 7.183], [7.943, 5.784, 7.874], [0.324, 1.98, 10.368], [3.154, 8.936, 8.782], [0.196, 8.553, 11.462], [3.292, 2.543, 9.532], [5.884, 4.93, 5.282], [5.692, 4.177, 21.561], [5.694, 7.678, 21.555], [8.219, 0.684, 21.755], [2.658, 7.951, 19.054], [8.216, 7.682, 21.752], [4.435, 0.678, 23.138], [0.683, 0.666, 19.468], [9.685, 4.18, 23.15], [2.965, 7.674, 21.746], [6.67, 5.86, 14.954], [9.433, 0.148, 18.975], [0.445, 0.69, 21.557], [6.651, 8.051, 17.354], [6.292, 4.019, 17.442], [4.437, 4.176, 23.144], [4.38, 3.033, 16.762], [10.395, 3.065, 16.571], [5.725, 2.43, 23.518], [4.377, 8.995, 19.436], [0.441, 4.178, 21.567], [9.685, 7.681, 23.139], [3.32, 6.002, 16.588], [7.31, 4.146, 15.788], [3.286, 2.424, 23.573], [1.656, 9.514, 19.884], [2.67, 4.118, 17.169], [0.477, 9.432, 23.501], [1.63, 2.416, 19.896], [1.854, 9.428, 22.034], [0.443, 7.676, 21.557], [2.969, 0.681, 21.748], [3.286, 9.426, 23.559], [1.705, 6.734, 17.655], [8.288, 9.353, 18.053], [5.952, 4.094, 19.483], [0.31, 4.437, 18.012], [8.536, 5.936, 23.572], [9.689, 0.682, 23.142], [5.696, 0.688, 21.559], [1.849, 2.428, 22.047], [4.289, 6.653, 18.266], [5.725, 9.429, 23.506], [2.854, 10.013, 14.733], [7.101, 5.93, 22.044], [2.042, 4.226, 19.127], [8.217, 4.181, 21.764], [2.172, 6.008, 19.964], [3.287, 5.931, 23.57], [5.86, 7.637, 19.218], [7.104, 9.432, 22.042], [3.355, 1.967, 15.416], [4.135, 3.575, 19.008], [2.551, 0.414, 16.58], [6.769, 2.393, 19.886], [4.434, 7.675, 23.134], [1.849, 5.925, 22.046], [8.538, 9.431, 23.57], [10.435, 6.436, 16.795], [0.476, 5.932, 23.518], [7.101, 2.432, 22.049], [4.047, 1.146, 17.709], [4.402, 4.678, 15.468], [7.064, 9.257, 19.757], [6.153, 10.0, 14.762], [6.753, 5.922, 19.85], [2.498, 9.114, 17.34], [9.402, 7.679, 17.818], [0.764, 3.205, 14.903], [8.537, 2.43, 23.578], [5.725, 5.929, 23.51], [0.477, 2.428, 23.521], [2.966, 4.177, 21.761], [0.038, 5.25, 12.632], [8.167, 8.347, 14.074], [4.942, 5.89, 13.88], [2.218, 8.13, 14.602], [6.038, 2.438, 15.271], [4.542, 0.78, 14.053], [6.846, 8.908, 12.53], [5.515, 0.511, 19.309], [10.215, 10.019, 13.635], [8.872, 9.927, 16.01], [5.559, 4.575, 12.19], [2.318, 7.65, 12.692], [6.322, 7.978, 15.32], [10.611, 8.034, 15.278], [7.315, 0.869, 15.827], [0.927, 1.369, 17.379], [1.409, 4.693, 13.883], [1.697, 6.094, 15.237], [4.109, 7.333, 15.245], [6.898, 0.366, 17.604]]}, "run_times": ["melt and quench of 2 cells with the learned potential PET-MAD, 64 runs (164 atoms): 3,015 to 5,520 s each on 4 vCPUs (AMD EPYC, Intel Xeon).", "r²SCAN relaxation, 128 runs (164 atoms): 101 to 997 s each on 16 vCPUs (AMD EPYC, Intel Xeon).", "HSE06 single point, 4 runs (164 atoms): 421 to 898 s each on 16 vCPUs (AMD EPYC, Intel Xeon)."]}